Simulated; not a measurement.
{"formula": "MgCu5Ga2", "space_group": "P4/mmm", "property": "plasma frequency and Fermi velocity", "method": {"name": "r²SCAN", "program": "The DFT code and BoltzTraP2 26.3.1", "known_error": "In our tests on 28 metals, its plasma frequencies missed the measured ones by 13% in the median and were mostly too high, most of all in the magnets Fe and FeSn, at 1.7 and 2.6 times the measured."}, "notes": ["BoltzTraP2 interpolated the bands from 189 irreducible k-points. The sums over the Fermi surface are at 300 K, without spin–orbit coupling. The plasma frequency is Drude's, unscreened. All electrons are taken to have one mean free path λ, which isn't calculated. Correlations that make electrons heavier are left out."], "structure": {"cell": {"a": 4.167, "c": 5.977}, "sites": [["Mg", "1a", 0, 0, 0], ["Cu", "1d", 0.5, 0.5, 0.5], ["Cu", "4i", 0, 0.5, 0.2657], ["Ga", "1b", 0, 0, 0.5], ["Ga", "1c", 0.5, 0.5, 0]], "relaxed_in": "r²SCAN", "starting_structure": "a calculated one from the Open Quantum Materials Database"}, "values": {"plasma_frequency_eV": 7.91, "rms_fermi_velocity_1e5_m_per_s": 11.5, "resistivity_times_mean_free_path_1e-16_ohm_m2": 9.18, "lowest_plasma_frequency_eV": 7.25, "highest_plasma_frequency_eV": 8.22, "resistivity_times_mean_free_path_along_best_axis_1e-16_ohm_m2": 8.47, "resistivity_times_mean_free_path_along_worst_axis_1e-16_ohm_m2": 11.0}, "ground_state": {"method": "r²SCAN", "program": "dft", "energy_above_hull_meV_per_atom": 59, "magnetic_order": "none"}, "notes_on_the_results": {"notes": ["The plasma frequency is 8.22 eV in the ab plane and 7.25 along c, with a root mean square of 7.91. On their own k-mesh, these sums have 0.24 states per eV and atom at the Fermi level.", "The resistivity times λ is 8.47 × 10⁻¹⁶ Ω m² in the ab plane and 11.0 along c, with a harmonic mean of 9.18."]}, "run_times": {"this_property": ["r²SCAN single point with band energies, 2 runs (8 atoms, 490 k-points): 13 s (bands at 84 k-points) and 16 s (bands at 189 k-points) on 4 vCPUs (AMD EPYC).", "r²SCAN single point with band energies (8 atoms, 490 k-points, bands at 320 k-points): 12 s on 16 vCPUs (AMD EPYC).", "BoltzTraP2, band interpolation and Boltzmann transport, 2 runs (8 atoms, 4 bands): 8 s (84 irreducible k-points) and 10 s (189 irreducible k-points) on 4 vCPUs (AMD EPYC).", "Together these used 6.3 vCPU-minutes."]}}